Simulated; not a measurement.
{"material": "Y₂In on InGaP₂(001)", "family": "metallic compounds on III–V and II–VI semiconductors", "design": {"semiconductor": "InGaP2", "face": "(001)", "contact": "Y2In"}, "name": "Y₂In on InGaP₂(001)", "semiconductor": "InGaP2", "semiconductor_face": "(001)", "contact": "Y2In", "contact_structure": "relaxed from COD 1539401", "contact_space_group": "P6_3/mmc", "spin": "none, so any magnetic order is left out", "terminating_element": null, "segregated_element": null, "method": "Periodic cells of alternating semiconductor and contact, each with two interfaces and its own orientation of the contact, which takes the strain. The learned potential PET-MAD chose each cell's endings and arrangement. Our DFT code then relaxed all but the semiconductor's middle in r²SCAN (PAW, 480 eV). A barrier joins r²SCAN's Fermi level to the bulk's HSE06 band edges through the electrostatic potential in that middle, with spin–orbit coupling in the valence edge. It and the interface energy are means of the cell's two interfaces. The interface energy is against the bulk semiconductor and the strained contact, whose strain energy is the learned potential's, at the chemical potentials given, which are in the middle of any range that is left free, and against the pure element for any added atoms. That with no reservoir has each cell at the potentials that favour it least, of those that the two crystals allow with the difference between the two mixed elements held as given. A relaxation has settled once its forces are under 0.12 eV/Å and the next step promises under 0.03 eV, or once they are under 0.35 eV/Å and two steps have gained under 0.03 eV.", "check_against_measurements": {"summary": "This method failed its comparison with measurements on such contacts. Against 47 published barriers of cleanly laid contacts on III–V crystals, nearly all pure metals and two on an antimony-covered face, it was 0.30 eV off (root mean square), and 0.19 eV too low on average. The difference between two contacts on one crystal was 0.22 eV off, which is worse than the 0.17 eV of predicting none, though the difference between two semiconductors under one metal did beat that. These compounds, the ordered alloys and interface energies are unchecked. So these values are this method's, and aren't known to be a real contact's.", "properties": {}}, "notes": ["every interface is clean and at 0 K; the search lets the outer 3 to 4 Å of each crystal mix, which for a reactive metal can take up most or all of the contact, as that may be only 11 Å thick", "the search is short and can miss the lowest arrangement, and the barriers have no image lowering or band bending", "the k-mesh is shifted to leave out the zone's centre, so states at a band's very edge aren't sampled; a negative barrier means that the Fermi level lies in the band, and its size is rough", "VASP supplied the band edges' small steps from the k-mesh to the true extrema, and the spin–orbit shift", "the two mixed elements' chemical potentials differ as the energies of formation of InP and GaP do, or as nearly as the contact allows", "InGaP₂ is an ordered crystal, which stands for the alloy with equal parts"], "caution": "Some of these results are doubtful; see the notes after them.", "electron_barrier_eV": 0.2, "hole_barrier_eV": 1.53, "hse06_band_gap_eV": 1.73, "interface_energy_J_per_m2": -1.79, "interface_energy_with_no_reservoir_J_per_m2": -1.46, "values_are": "means over the cells", "cells_without_a_result": 0, "barrier_standard_error_eV": 0.1, "barrier_standard_error_is": "from the 0.14 eV by which such a contact's cells usually scatter", "chemical_potentials_against_the_elements_eV": {"In": -0.35, "Ga": -0.64, "P": -0.35, "Y": -0.58}, "cells": [{"contact_face": "(10-11)", "contact_strains_percent": [5.0, 3.2], "area_angstrom2": 48.0, "formula": "Ga11In18P26Y18", "electron_barrier_eV": 0.11, "hole_barrier_eV": 1.62, "interface_energy_J_per_m2": -1.97, "k_mesh": [6, 4, 1], "largest_force_eV_per_angstrom": 0.09, "relaxation_settled": true, "thickest_mixed_layer_angstrom": 4.9, "contact_atoms": 24, "contact_atoms_over_3.6_angstrom_from_the_semiconductors": 5, "structure_from_the_learned_potential": {"lattice_angstrom": [[4.002, 4.002, 0.0], [-8.004, 4.002, 0.0], [-1.854, 2.429, 37.024]], "species": ["In", "Y", "In", "P", "Y", "Y", "P", "Y", "In", "In", "In", "Y", "Y", "P", "P", "P", "Ga", "Ga", "Ga", "P", "P", "P", "In", "In", "In", "P", "P", "P", "Ga", "Ga", "Ga", "P", "P", "P", "In", "In", "In", "P", "P", "P", "Ga", "Ga", "Ga", "P", "P", "P", "In", "In", "In", "P", "P", "P", "Y", "Ga", "Ga", "P", "Y", "Y", "P", "P", "Y", "In", "Y", "In", "Y", "Y", "Y", "In", "Y", "In", "Y", "Y", "Y"], "cartesian_positions_angstrom": [[-5.269, 5.147, -15.697], [-1.937, 6.115, -14.619], [-2.377, 2.472, -14.673], [2.974, 3.094, -13.968], [0.636, 1.338, -13.249], [0.188, 5.922, -11.429], [-5.746, 3.522, -12.126], [-4.018, 5.855, -11.618], [-1.456, 3.608, -12.236], [1.094, 2.966, -10.59], [-0.983, 0.943, -10.569], [-6.099, 4.023, -9.384], [-1.913, 3.931, -9.092], [-4.005, 5.897, -8.626], [-4.035, 2.097, -8.528], [0.023, 2.012, -8.309], [-4.052, 4.016, -6.984], [-0.082, -0.102, -7.087], [0.138, 4.115, -7.019], [-6.053, 3.995, -5.74], [2.038, 4.0, -5.709], [-1.978, 4.006, -5.756], [-2.001, 6.003, -4.164], [2.001, 2.001, -4.164], [-2.001, 2.001, -4.164], [-4.002, 2.001, -2.616], [-4.002, 6.003, -2.616], [0.0, 2.001, -2.616], [-4.002, 4.002, -1.308], [0.0, 0.0, -1.308], [0.0, 4.002, -1.308], [-6.003, 4.002, 0.0], [2.001, 4.002, 0.0], [-2.001, 4.002, 0.0], [-2.001, 6.003, 1.549], [2.001, 2.001, 1.549], [-2.001, 2.001, 1.549], [-4.002, 2.001, 3.098], [-4.002, 6.003, 3.098], [0.0, 2.001, 3.098], [-4.002, 4.002, 4.406], [0.0, 0.0, 4.406], [0.0, 4.002, 4.406], [-5.989, 4.032, 5.71], [1.998, 3.916, 5.699], [-2.013, 4.034, 5.763], [-2.06, 1.901, 7.166], [-1.956, 6.121, 7.291], [-5.919, 5.971, 7.332], [-0.026, 2.102, 8.774], [-3.948, 5.98, 8.943], [0.041, 5.909, 9.084], [-2.06, 3.939, 9.649], [3.552, 4.133, 9.913], [0.984, 3.905, 10.492], [-6.679, 4.231, 11.76], [-4.588, 6.141, 12.03], [-0.593, 6.157, 12.106], [-2.599, 4.113, 12.237], [2.02, 4.264, 13.678], [-0.314, 2.419, 12.798], [-6.706, 3.754, 14.408], [-3.146, 4.204, 14.875], [-0.053, 4.656, 15.271], [-1.106, 1.724, 16.216], [-5.603, 6.415, 15.821], [-1.919, 6.858, 17.21], [-3.02, 3.954, 18.016], [0.378, 4.293, 18.322], [0.084, 0.733, 18.876], [-5.038, 5.866, 19.566], [-1.44, 6.151, 21.054], [-2.019, 2.599, 20.566]]}, "structure_relaxed_in_r2scan": {"lattice_angstrom": [[4.002, 4.002, 0.0], [-8.004, 4.002, 0.0], [-1.859, 2.422, 37.016]], "species": ["In", "Y", "In", "P", "Y", "Y", "P", "Y", "In", "In", "In", "Y", "Y", "P", "P", "P", "Ga", "Ga", "Ga", "P", "P", "P", "In", "In", "In", "P", "P", "P", "Ga", "Ga", "Ga", "P", "P", "P", "In", "In", "In", "P", "P", "P", "Ga", "Ga", "Ga", "P", "P", "P", "In", "In", "In", "P", "P", "P", "Y", "Ga", "Ga", "P", "Y", "Y", "P", "P", "Y", "In", "Y", "In", "Y", "Y", "Y", "In", "Y", "In", "Y", "Y", "Y"], "cartesian_positions_angstrom": [[-5.296, 5.102, -15.71], [-1.978, 6.073, -14.609], [-2.392, 2.506, -14.689], [3.023, 3.042, -13.948], [0.667, 1.322, -13.231], [0.204, 5.938, -11.424], [-5.744, 3.506, -12.097], [-4.006, 5.855, -11.576], [-1.448, 3.636, -12.28], [1.069, 2.984, -10.57], [-0.977, 0.924, -10.543], [-6.093, 4.022, -9.357], [-1.94, 3.932, -9.072], [-4.018, 5.892, -8.63], [-4.037, 2.087, -8.552], [0.03, 2.023, -8.296], [-4.05, 4.0, -6.979], [-0.097, -0.123, -7.1], [0.125, 4.132, -7.017], [-6.06, 3.999, -5.735], [2.033, 4.002, -5.694], [-1.981, 4.007, -5.74], [-2.001, 6.003, -4.164], [2.001, 2.001, -4.164], [-2.001, 2.001, -4.164], [-4.002, 2.001, -2.616], [-4.002, 6.003, -2.616], [0.0, 2.001, -2.616], [-4.002, 4.002, -1.308], [0.0, 0.0, -1.308], [0.0, 4.002, -1.308], [-6.003, 4.002, 0.0], [2.001, 4.002, 0.0], [-2.001, 4.002, 0.0], [-2.001, 6.003, 1.549], [2.001, 2.001, 1.549], [-2.001, 2.001, 1.549], [-4.002, 2.001, 3.098], [-4.002, 6.003, 3.098], [0.0, 2.001, 3.098], [-4.002, 4.002, 4.406], [0.0, 0.0, 4.406], [0.0, 4.002, 4.406], [-5.989, 4.028, 5.7], [1.998, 3.926, 5.699], [-2.013, 4.027, 5.753], [-2.086, 1.904, 7.202], [-1.936, 6.116, 7.299], [-5.92, 5.963, 7.329], [-0.015, 2.119, 8.762], [-3.952, 5.998, 8.921], [0.029, 5.894, 9.136], [-2.098, 3.962, 9.626], [3.608, 4.149, 9.909], [1.001, 3.9, 10.448], [-6.652, 4.22, 11.746], [-4.588, 6.152, 12.02], [-0.582, 6.151, 12.108], [-2.598, 4.117, 12.216], [1.979, 4.285, 13.64], [-0.271, 2.444, 12.811], [-6.718, 3.784, 14.391], [-3.157, 4.205, 14.848], [-0.068, 4.666, 15.266], [-1.098, 1.723, 16.174], [-5.581, 6.434, 15.793], [-1.906, 6.85, 17.169], [-2.997, 3.95, 17.985], [0.418, 4.318, 18.313], [0.076, 0.728, 18.874], [-5.014, 5.829, 19.56], [-1.488, 6.171, 21.09], [-2.065, 2.607, 20.594]]}}, {"contact_face": "(10-10)", "contact_strains_percent": [3.7, -1.4], "area_angstrom2": 112.1, "formula": "Ga28In46P64Y44", "electron_barrier_eV": 0.3, "hole_barrier_eV": 1.44, "interface_energy_J_per_m2": -1.6, "rough_electron_barriers_at_the_semiconductors_upper_and_lower_faces_from_the_field_in_its_middle_eV": [0.14, 0.45], "k_mesh": [4, 2, 1], "largest_force_eV_per_angstrom": 0.074, "relaxation_settled": true, "thickest_mixed_layer_angstrom": 6.4, "contact_atoms": 62, "contact_atoms_over_3.6_angstrom_from_the_semiconductors": 23, "structure_from_the_learned_potential": {"lattice_angstrom": [[4.002, 8.004, 0.0], [-12.006, 4.002, 0.0], [4.419, 0.086, 40.272]], "species": ["In", "In", "In", "Y", "Y", "Y", "P", "In", "In", "Y", "In", "Y", "P", "P", "Y", "P", "Y", "Y", "P", "In", "Y", "Y", "P", "Y", "P", "In", "In", "In", "In", "In", "Y", "In", "Y", "P", "P", "P", "P", "P", "P", "P", "Ga", "Ga", "Ga", "Ga", "Ga", "Ga", "Ga", "P", "P", "P", "P", "P", "P", "P", "In", "In", "In", "In", "In", "In", "In", "P", "P", "P", "P", "P", "P", "P", "Ga", "Ga", "Ga", "Ga", "Ga", "Ga", "Ga", "P", "P", "P", "P", "P", "P", "P", "In", "In", "In", "In", "In", "In", "In", "P", "P", "P", "P", "P", "P", "P", "Ga", "Ga", "Ga", "Ga", "Ga", "Ga", "Ga", "P", "P", "P", "P", "P", "P", "P", "In", "In", "In", "In", "In", "In", "In", "P", "P", "P", "P", "P", "P", "P", "Ga", "Ga", "Ga", "Ga", "Ga", "Ga", "Ga", "Y", "Y", "Y", "Y", "P", "P", "Y", "P", "P", "P", "P", "Y", "Y", "In", "Y", "In", "Y", "Y", "Y", "In", "P", "Y", "P", "Y", "In", "In", "In", "Y", "Y", "Y", "Y", "Y", "Y", "Y", "Y", "Y", "In", "In", "In", "In", "In", "In", "Y", "Y", "Y", "Y", "Y", "Y", "Y", "Y", "Y"], "cartesian_positions_angstrom": [[-4.192, 4.482, -16.466], [0.95, 5.472, -16.466], [-5.857, 10.788, -16.116], [0.082, 8.631, -15.835], [-10.442, 6.244, -15.746], [-5.289, 7.486, -15.451], [-7.887, 6.976, -15.432], [-1.184, 1.387, -15.266], [-5.822, 3.28, -14.584], [-1.62, 4.497, -14.733], [-2.455, 7.57, -14.428], [-8.521, 10.238, -14.216], [1.124, 4.369, -13.875], [-10.214, 4.09, -13.706], [-8.118, 5.702, -12.998], [1.647, 8.308, -13.291], [-4.19, 10.049, -12.91], [-0.087, 2.022, -12.434], [-6.131, 4.012, -12.036], [-6.595, 8.305, -12.152], [-3.997, 2.098, -11.89], [-0.059, 6.306, -12.236], [-2.08, 4.226, -12.12], [-4.087, 6.104, -11.91], [-2.132, 8.208, -11.762], [-9.516, 8.169, -11.512], [-6.003, 10.399, -10.099], [-9.922, 5.45, -9.947], [-1.802, 1.43, -9.669], [2.086, 6.488, -9.839], [-6.167, 4.056, -9.301], [-1.917, 4.442, -9.516], [-2.109, 8.047, -9.089], [-4.086, 5.972, -8.736], [-4.129, 2.03, -8.54], [-0.058, 6.083, -8.427], [0.193, 1.954, -8.228], [-3.999, 10.061, -8.393], [-7.913, 5.936, -8.4], [-7.915, 10.036, -8.354], [-8.087, 4.037, -6.938], [-8.025, 7.97, -7.138], [-3.928, 4.028, -7.085], [-4.206, 8.047, -7.035], [0.076, -0.04, -6.982], [0.066, 4.028, -7.031], [0.054, 8.05, -6.98], [-9.998, 3.985, -5.634], [-9.962, 8.021, -5.729], [-5.966, 4.003, -5.753], [-6.094, 7.988, -5.72], [2.027, 8.015, -5.718], [-1.977, 4.012, -5.758], [-2.067, 8.001, -5.781], [-6.003, 10.005, -4.164], [-10.005, 6.003, -4.164], [-6.003, 2.001, -4.164], [-6.003, 6.003, -4.164], [2.001, 6.003, -4.164], [-2.001, 2.001, -4.164], [-2.001, 6.003, -4.164], [-4.002, 10.005, -2.616], [-8.004, 6.003, -2.616], [-4.002, 2.001, -2.616], [-4.002, 6.003, -2.616], [-8.004, 10.005, -2.616], [0.0, 2.001, -2.616], [0.0, 6.003, -2.616], [-8.004, 4.002, -1.308], [-8.004, 8.004, -1.308], [-4.002, 4.002, -1.308], [-4.002, 8.004, -1.308], [0.0, 0.0, -1.308], [0.0, 4.002, -1.308], [0.0, 8.004, -1.308], [-10.005, 4.002, 0.0], [-10.005, 8.004, 0.0], [-6.003, 4.002, 0.0], [-6.003, 8.004, 0.0], [2.001, 8.004, 0.0], [-2.001, 4.002, 0.0], [-2.001, 8.004, 0.0], [-6.003, 10.005, 1.549], [-10.005, 6.003, 1.549], [-6.003, 2.001, 1.549], [-6.003, 6.003, 1.549], [2.001, 6.003, 1.549], [-2.001, 2.001, 1.549], [-2.001, 6.003, 1.549], [-4.002, 10.005, 3.098], [-8.004, 6.003, 3.098], [-4.002, 2.001, 3.098], [-4.002, 6.003, 3.098], [-8.004, 10.005, 3.098], [0.0, 2.001, 3.098], [0.0, 6.003, 3.098], [-8.004, 4.002, 4.406], [-8.004, 8.004, 4.406], [-4.002, 4.002, 4.406], [-4.002, 8.004, 4.406], [0.0, 0.0, 4.406], [0.0, 4.002, 4.406], [0.0, 8.004, 4.406], [-9.993, 4.012, 5.754], [-10.011, 7.92, 5.726], [-6.021, 4.002, 5.734], [-6.003, 8.008, 5.752], [2.01, 7.947, 5.692], [-1.99, 4.052, 5.715], [-2.01, 8.036, 5.71], [-1.968, 1.991, 7.134], [1.947, 5.92, 7.21], [-2.146, 10.013, 7.274], [-2.014, 6.066, 7.257], [-6.068, 5.988, 7.28], [-5.973, 10.025, 7.3], [-10.011, 5.978, 7.368], [-4.015, 1.954, 8.623], [-8.082, 10.09, 8.803], [-4.019, 6.044, 8.863], [-0.024, 5.936, 8.889], [-0.075, 1.996, 8.94], [-7.996, 5.932, 9.01], [-4.018, 9.958, 9.082], [-3.383, 3.809, 9.835], [0.534, 8.084, 9.862], [-7.578, 8.132, 9.95], [3.102, 8.015, 10.043], [-9.198, 3.822, 10.116], [-4.927, 8.012, 10.136], [-0.756, 3.889, 10.332], [-2.488, 6.088, 11.295], [-10.679, 5.893, 11.566], [1.411, 5.876, 11.603], [-6.694, 5.844, 11.66], [-4.531, 3.911, 11.886], [-0.574, 7.943, 12.03], [-2.57, 10.018, 12.302], [-8.665, 7.87, 12.154], [3.449, 7.829, 12.391], [-4.418, 7.779, 12.529], [-8.71, 3.927, 12.61], [-6.572, 9.7, 12.761], [-2.804, 1.762, 13.074], [-0.508, 3.964, 13.448], [-4.228, 5.438, 14.165], [-7.124, 4.796, 14.621], [-0.754, 6.954, 14.755], [-11.538, 4.59, 14.837], [-9.456, 8.47, 14.933], [-5.19, 2.449, 15.221], [-6.965, 9.77, 15.521], [-4.216, 10.001, 16.072], [0.103, 4.476, 16.078], [-2.449, 3.535, 16.44], [1.754, 8.253, 16.484], [-8.962, 5.416, 16.618], [-3.275, 6.811, 16.729], [-5.729, 4.422, 17.669], [-0.086, 6.022, 18.28], [-7.381, 11.023, 18.042], [-6.649, 7.674, 17.431], [-1.206, 9.074, 18.006], [0.562, 2.549, 17.979], [-3.479, 6.788, 19.702], [1.864, 8.58, 19.681], [-8.577, 5.303, 19.592], [-4.012, 10.126, 19.378], [-2.804, 3.658, 19.542], [-9.357, 8.729, 19.482], [-6.045, 6.034, 21.251], [-0.69, 7.484, 21.338], [-11.354, 4.699, 21.11], [-6.61, 9.198, 20.807], [-5.338, 2.891, 21.066], [-0.128, 3.917, 20.959], [-8.517, 3.676, 22.508], [-2.944, 5.123, 22.89], [2.39, 6.495, 22.449], [-9.098, 7.075, 22.427], [-3.574, 8.575, 22.597], [-2.549, 1.806, 23.194]]}, "structure_relaxed_in_r2scan": {"lattice_angstrom": [[4.002, 8.004, 0.0], [-12.006, 4.002, 0.0], [4.422, 0.041, 40.255]], "species": ["In", "In", "In", "Y", "Y", "Y", "P", "In", "In", "Y", "In", "Y", "P", "P", "Y", "P", "Y", "Y", "P", "In", "Y", "Y", "P", "Y", "P", "In", "In", "In", "In", "In", "Y", "In", "Y", "P", "P", "P", "P", "P", "P", "P", "Ga", "Ga", "Ga", "Ga", "Ga", "Ga", "Ga", "P", "P", "P", "P", "P", "P", "P", "In", "In", "In", "In", "In", "In", "In", "P", "P", "P", "P", "P", "P", "P", "Ga", "Ga", "Ga", "Ga", "Ga", "Ga", "Ga", "P", "P", "P", "P", "P", "P", "P", "In", "In", "In", "In", "In", "In", "In", "P", "P", "P", "P", "P", "P", "P", "Ga", "Ga", "Ga", "Ga", "Ga", "Ga", "Ga", "P", "P", "P", "P", "P", "P", "P", "In", "In", "In", "In", "In", "In", "In", "P", "P", "P", "P", "P", "P", "P", "Ga", "Ga", "Ga", "Ga", "Ga", "Ga", "Ga", "Y", "Y", "Y", "Y", "P", "P", "Y", "P", "P", "P", "P", "Y", "Y", "In", "Y", "In", "Y", "Y", "Y", "In", "P", "Y", "P", "Y", "In", "In", "In", "Y", "Y", "Y", "Y", "Y", "Y", "Y", "Y", "Y", "In", "In", "In", "In", "In", "In", "Y", "Y", "Y", "Y", "Y", "Y", "Y", "Y", "Y"], "cartesian_positions_angstrom": [[-4.184, 4.511, -16.416], [1.003, 5.481, -16.427], [-5.83, 10.834, -16.062], [0.1, 8.609, -15.847], [-10.447, 6.278, -15.745], [-5.304, 7.553, -15.464], [-7.896, 7.013, -15.433], [-1.206, 1.456, -15.246], [-5.823, 3.324, -14.548], [-1.575, 4.534, -14.691], [-2.465, 7.634, -14.397], [-8.519, 10.273, -14.166], [1.145, 4.411, -13.818], [-10.233, 4.126, -13.713], [-8.09, 5.699, -13.024], [1.658, 8.307, -13.255], [-4.201, 10.065, -12.921], [-0.118, 2.066, -12.417], [-6.127, 4.036, -12.01], [-6.608, 8.325, -12.208], [-4.006, 2.12, -11.908], [-0.042, 6.321, -12.151], [-2.12, 4.283, -12.115], [-4.118, 6.141, -11.859], [-2.123, 8.231, -11.721], [-9.472, 8.144, -11.48], [-5.994, 10.367, -10.089], [-9.911, 5.433, -9.977], [-1.843, 1.371, -9.784], [2.107, 6.45, -9.828], [-6.155, 4.016, -9.27], [-1.915, 4.387, -9.499], [-2.1, 8.04, -9.052], [-4.067, 5.982, -8.695], [-4.108, 2.031, -8.517], [-0.072, 6.077, -8.416], [0.152, 1.918, -8.273], [-3.998, 10.058, -8.345], [-7.92, 5.923, -8.388], [-7.901, 9.997, -8.336], [-8.093, 4.035, -6.927], [-8.035, 7.948, -7.132], [-3.901, 4.038, -7.091], [-4.215, 8.023, -7.029], [0.064, -0.055, -7.004], [0.039, 4.008, -7.074], [0.061, 8.055, -6.981], [-10.016, 3.988, -5.629], [-9.989, 8.008, -5.732], [-5.963, 4.009, -5.748], [-6.105, 7.991, -5.699], [2.034, 8.015, -5.706], [-1.969, 4.003, -5.74], [-2.066, 7.998, -5.753], [-6.003, 10.005, -4.164], [-10.005, 6.003, -4.164], [-6.003, 2.001, -4.164], [-6.003, 6.003, -4.164], [2.001, 6.003, -4.164], [-2.001, 2.001, -4.164], [-2.001, 6.003, -4.164], [-4.002, 10.005, -2.616], [-8.004, 6.003, -2.616], [-4.002, 2.001, -2.616], [-4.002, 6.003, -2.616], [-8.004, 10.005, -2.616], [0.0, 2.001, -2.616], [0.0, 6.003, -2.616], [-8.004, 4.002, -1.308], [-8.004, 8.004, -1.308], [-4.002, 4.002, -1.308], [-4.002, 8.004, -1.308], [0.0, 0.0, -1.308], [0.0, 4.002, -1.308], [0.0, 8.004, -1.308], [-10.005, 4.002, 0.0], [-10.005, 8.004, 0.0], [-6.003, 4.002, 0.0], [-6.003, 8.004, 0.0], [2.001, 8.004, 0.0], [-2.001, 4.002, 0.0], [-2.001, 8.004, 0.0], [-6.003, 10.005, 1.549], [-10.005, 6.003, 1.549], [-6.003, 2.001, 1.549], [-6.003, 6.003, 1.549], [2.001, 6.003, 1.549], [-2.001, 2.001, 1.549], [-2.001, 6.003, 1.549], [-4.002, 10.005, 3.098], [-8.004, 6.003, 3.098], [-4.002, 2.001, 3.098], [-4.002, 6.003, 3.098], [-8.004, 10.005, 3.098], [0.0, 2.001, 3.098], [0.0, 6.003, 3.098], [-8.004, 4.002, 4.406], [-8.004, 8.004, 4.406], [-4.002, 4.002, 4.406], [-4.002, 8.004, 4.406], [0.0, 0.0, 4.406], [0.0, 4.002, 4.406], [0.0, 8.004, 4.406], [-9.996, 4.021, 5.743], [-10.011, 7.926, 5.714], [-6.02, 4.003, 5.726], [-6.002, 8.005, 5.742], [2.008, 7.945, 5.692], [-1.987, 4.048, 5.709], [-2.01, 8.039, 5.697], [-1.953, 1.988, 7.15], [1.941, 5.912, 7.238], [-2.156, 10.011, 7.288], [-2.007, 6.075, 7.268], [-6.051, 5.985, 7.302], [-5.992, 10.028, 7.295], [-10.002, 5.984, 7.386], [-4.009, 1.953, 8.609], [-8.083, 10.101, 8.808], [-3.995, 6.035, 8.853], [-0.028, 5.922, 8.899], [-0.073, 1.995, 8.948], [-7.979, 5.951, 8.987], [-4.053, 9.979, 9.062], [-3.388, 3.806, 9.842], [0.522, 8.078, 9.856], [-7.588, 8.13, 9.942], [3.083, 8.022, 10.017], [-9.176, 3.821, 10.139], [-4.96, 8.03, 10.104], [-0.723, 3.896, 10.32], [-2.515, 6.12, 11.282], [-10.696, 5.863, 11.59], [1.401, 5.878, 11.651], [-6.708, 5.832, 11.671], [-4.549, 3.904, 11.888], [-0.587, 7.95, 12.036], [-2.6, 9.991, 12.314], [-8.682, 7.865, 12.142], [3.398, 7.855, 12.362], [-4.47, 7.795, 12.469], [-8.682, 3.898, 12.598], [-6.606, 9.755, 12.698], [-2.822, 1.825, 13.03], [-0.509, 3.957, 13.494], [-4.219, 5.484, 14.161], [-7.131, 4.804, 14.625], [-0.705, 6.927, 14.759], [-11.582, 4.61, 14.84], [-9.424, 8.382, 14.952], [-5.182, 2.458, 15.21], [-6.959, 9.759, 15.486], [-4.213, 9.998, 16.098], [0.093, 4.457, 16.062], [-2.434, 3.525, 16.421], [1.777, 8.246, 16.525], [-8.976, 5.422, 16.592], [-3.228, 6.819, 16.702], [-5.752, 4.41, 17.672], [-0.041, 6.011, 18.246], [-7.388, 11.021, 18.0], [-6.62, 7.706, 17.581], [-1.198, 9.096, 18.047], [0.573, 2.585, 17.998], [-3.466, 6.742, 19.674], [1.907, 8.543, 19.709], [-8.606, 5.274, 19.574], [-3.99, 10.104, 19.421], [-2.809, 3.609, 19.516], [-9.372, 8.754, 19.495], [-6.062, 6.062, 21.2], [-0.704, 7.499, 21.277], [-11.339, 4.742, 21.113], [-6.645, 9.285, 20.838], [-5.332, 2.9, 21.113], [-0.145, 3.978, 20.95], [-8.487, 3.716, 22.534], [-2.924, 5.124, 22.885], [2.344, 6.485, 22.496], [-9.1, 7.095, 22.414], [-3.6, 8.536, 22.543], [-2.507, 1.824, 23.221]]}}], "notes_on_the_results": {"notes": ["at electron barriers under 0.15 eV the Fermi level is inside r²SCAN's own conduction band, whose electrons may hold the barrier up", "in all of its cells the two crystals have mixed, so the interface isn't abrupt: the barrier there is that of the mixed layer found, and not of the contact's own crystal and face, and the interface energy includes the heat of that reaction, as far as this thin cell and short search let it go", "the search could add or remove atoms at the chemical potentials given, as if from a reservoir, and the interface energy includes what that gained; had the two crystals been their only source, with pure elements left over or the alloy's proportions shifted, the same cells would give −1.46 J/m², or less if those elements reacted in turn", "along (001) this ordered alloy is a stack of pure planes, and the search tried only three of each face's four endings, so which parent compound's layer meets the contact, and a surplus of up to a plane, may come from that limit or from only a slight preference"]}, "run_times": ["structure search with the learned potential PET-MAD, 3 runs (73 to 182 atoms): 411 to 729 s each on 16 vCPUs (AMD EPYC).", "r²SCAN relaxation in our DFT code, 2 runs (73 to 182 atoms): 57 to 305 s each on 16 vCPUs (AMD EPYC).", "r²SCAN single point in our DFT code (73 atoms): 154 s on 16 vCPUs (AMD EPYC).", "r²SCAN single point in our DFT code (182 atoms): 119 s on 60 vCPUs (AMD EPYC)."]}